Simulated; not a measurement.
{"formula": "Sr2CaSn5", "space_group": "Cmcm", "property": "Bader charges", "method": {"name": "r²SCAN, with Bader's analysis of the density", "program": "our DFT code", "known_error": "In our tests on over 100 crystals, our DFT code's and VASP's mean charges of an element differed by 0.01 e in the median, and by about 0.3 e at most, in perchlorates, where our DFT code's match a calculation with all the electrons."}, "notes": ["Sites are numbered by element in the order of the structure's list, and are given only where an element's atoms differ by 0.05 e or more.", "A Bader charge is not an oxidation state: in a salt it's usually smaller, and in an alloy it also counts how the atoms share the space.", "Our own script averages the atoms' charges, and gives any maximum of the density on a bond between two like atoms of a non-metal or metalloid to those atoms.", "Electrons between the atoms, as in an electride, count as an atom's unless the density has a maximum there.", "The values leave out spin–orbit coupling."], "structure": {"cell": {"a": 10.621, "b": 8.553, "c": 10.745}, "sites": [["Sr", "8e", 0.2018, 0, 0], ["Ca", "4c", 0, 0.3486, 0.25], ["Sn", "4c", 0, 0.959, 0.25], ["Sn", "8f", 0, 0.3174, 0.5499], ["Sn", "8g", 0.1988, 0.7107, 0.25]], "relaxed_in": "r²SCAN", "starting_structure": "a calculated one from the Materials Project"}, "values": {"mean_charges_e": {"Sr": 1.33, "Ca": 1.38, "Sn": -0.81}, "charges_of_unlike_sites_e": {"Sn1": -0.72, "Sn2": -0.82, "Sn3": -0.84}, "mean_basin_volumes_Å3": {"Sr": 20.9, "Ca": 16.2, "Sn": 37.2}}, "ground_state": {"method": "r²SCAN", "program": "our DFT code", "energy_above_hull_meV_per_atom": 36, "magnetic_order": "none"}, "run_times": {"this_property": ["Our DFT code, r²SCAN single point with Bader charges (16 atoms, 192 k-points): 17 s on 16 vCPUs (AMD EPYC)."]}}